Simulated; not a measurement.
{"property": "capture of carriers at a defect's level", "host": "β-Si₃N₄", "formula": "Si3N4", "space_group": "P6_3/m", "defect": "Hf on a site of Si next to a vacancy of Si", "symbol": "Hf_Si–v_Si", "level": "(-1/-2)", "method": "Every value is calculated by DFT, and not measured, in our plane-wave PAW DFT code. Each is under its method's name: the screened hybrid HSE06; DD-r²SCAN, which is r²SCAN with a share of 1/ε∞ = 0.248 of unscreened exact exchange; the middle-range hybrid HISS; or plain r²SCAN, whose gap is too narrow. The cell has 168 sites, on r²SCAN's lattice, with one mean-value k-point and smooth cutoffs centred on 480 eV (HSE06 and HISS) and 510 eV (DD-r²SCAN and r²SCAN). Each charge's start came from a search of many sites, shapes and spins in r²SCAN and HSE06, on an earlier build. HSE06 relaxed those starts. To find two states that a downhill path joins, one charge's structure is then given the other charge and relaxed. Each method relaxed both states at those spins, and followed each along the line through the minima, with closed shells kept unpolarised. Lower electronic states were searched for at both minima's structures, and not at the other points. The points take a looser SCF tolerance than the default, which moved a test's energy by under 0.2 meV. Where the carrier leaves its orbital on the defect, the difference of the two curves is extended as a straight line. Levels have Kumagai and Oba's correction (Phys. Rev. B 89, 195205), and count from that method's own band edges. The ions beyond the cell are added, as a second vibration that a point charge displaces, to the relaxation energies, Huang–Rhys factors, light, barriers and cross-sections. Cross-sections follow Alkauskas, Yan and Van de Walle (Phys. Rev. B 90, 075202), on each method's anharmonic curves. All take HSE06's electron–phonon coupling with the bands within 26 meV of the edge, uncorrected for the cell's charge, and a point charge's Sommerfeld factor at HSE06's harmonic mean mass. That analysis is by our own code. There is no spin–orbit coupling, dispersion term, vibrational entropy or narrowing of the gap by vibrations.", "lab_check": {"result": "This kind missed most of the marks that were set before it was compared with measurements. Only its levels passed. The figures are HSE06's, mostly for Si, Ge and GaN, and no gate oxide or silicon nitride was checked.", "levels": "Passed in HSE06 and DD-r²SCAN, and missed in the other two. 55 of 57 were found, and missed by 0.13 eV on average (10% of the gap), and by up to 0.67. DD-r²SCAN's missed by 0.13, HISS's by 0.18 and r²SCAN's by 0.28. Differences within a host missed by 0.14 eV, which is 90% of their mean size, though those over 0.2 eV had the right sign in 93% of pairs. The only three in oxides (Ga₂O₃ and ZnO) were all about 0.4 eV too shallow (34 to 71% of their depth). HSE06's gaps of GaN and AlN are 8% too narrow, and the other hybrids' 5 to 16% too wide. Oxides' gaps may be further off.", "relaxation_energies": "Missed. 20 were too large by 0.17 eV on average (53% of the measured mean), as an offset and not a factor, and the other hybrids' were larger still. In GaN about 0.07 eV of that comes from how the measured ones are defined. Changes within a host were good to 28%, and those over 0.1 eV had the right sign in 96% of pairs. Ten phonon energies were 37% too low, largely as they leave out the ions beyond the cell.", "light": "Missed. All 16 energies were too low, by 0.45 eV on average (17%; DD-r²SCAN's missed by 12% and HISS's by 11%) and by up to 1.3 in ZnO, though changes over 0.2 eV within a host all had the right sign. Ten widths in GaN were within 11% on average, but their order was unreliable.", "cross_sections": "Missed badly. 30 of 44 got a value. The 16 that release under three times their relaxation energy were off by a median factor of 10, and by up to 10⁵. The other 14 were off by a median factor of about 6,000, and by up to 10¹⁰ or more, nearly all too low, as were all 7 at attractive centres.", "barriers": "Missed. The cross-sections' own had a value for only 11, which missed by 0.02 eV on average, or as much as their size. Of the 16 classical barriers on the curves, 8 were under 0.1 eV, and the rest were 0.12 to 2.3 eV. So a high barrier or a small cross-section here doesn't show that the real capture is slow."}, "known_error": "A random sample, of 69 levels of 25 defects, was repeated in HSE06 in a cell about twice as large, at one k-point. In gaps over 2 eV the levels moved by 0.3% of the gap on average, the relaxation energies by 1.5% of their mean and the barriers by 5% of theirs. In narrower gaps those were 1.3%, 7% and 27%, the last mostly in a few cases. Cross-sections typically moved under twofold, but at worst by over 10⁵ (in Ge). By the later, fuller set of those repeats, about one in nine distances between the minima, and one in seven Huang–Rhys factors, moved by 10% or more. Searching 26 crossings in all coordinates changed their barriers by about 20% of their mean, and lowered 5 by over 0.1 eV. In a small cell, VASP's HSE06 repeated 172 sums of the two relaxation energies to 0.3% of their mean in the wider gaps, and to 0.5% in the narrower. In one more it ended in another electronic state, and was 55% higher. A barrier that rests on an extended curve is rough. Searching 61 defects again, with three times the random moves, found a lower state at 7 of their 183 stable charges (4%).", "definitions": "Q is the mass-weighted distance along the straight line from the higher charge's minimum (x = 0) to the lower's (x = 1). A charge's relaxation energy is its energy at the other's structure above its own minimum. Its phonon energy is from the cell's curvature along Q about that minimum, and its Huang–Rhys factor counts the phonons in its relaxation. A barrier on the curves is the least classical energy at which the two states meet, with the carrier at its band's edge. Tunnelling or a crossing off the line can make a real activation energy far lower, and a repulsive centre's field adds to it. Marcus's is (released − λ)²/4λ, for the mean relaxation energy λ, where the two are within twofold. A capture is inverted if it releases more than the final charge's relaxation energy. Light's energies are vertical ones, between the level and that band's edge. They're given where they lie in the gap and both charges keep the carrier on the defect, and don't show that it glows. A width is at half height, for a Gaussian. It takes one vibration along the line for all those in the cell, and so is narrower than they would give wherever soft and stiff ones both take part. A cross-section is for direct capture by many phonons alone, into one final structure, and is the coefficient over √(3kT/m), with the density-of-states mass. It leaves out capture through excited or hydrogen-like states, other vibrations, Auger capture and light, so a real one can be far larger. The carrier is taken to be in its band, though many oxides trap holes by themselves. A host's atom between the sites, with an empty site beside it, has sometimes just swung aside by about 1 Å, with its bonds whole. A small v is a vacancy.", "notes_with_values_in_HSE06_unless_they_name_another_method": ["Some of these results are doubtful; see the notes after them."], "band_gap_eV": {"HSE06": 5.77, "DD-r²SCAN": 6.95, "HISS": 6.62, "r²SCAN": 4.99}, "level_above_valence_band_eV": {"HSE06": 1.57, "DD-r²SCAN": 2.16, "HISS": 2.02, "r²SCAN": 1.08}, "distance_between_the_minima_u½Å": {"HSE06": 2.24, "DD-r²SCAN": 2.42, "HISS": 2.47, "r²SCAN": 1.89}, "longest_move_of_an_atom_Å": {"HSE06": 0.14, "DD-r²SCAN": 0.17, "HISS": 0.17, "r²SCAN": 0.13}, "part_of_each_relaxation_energy_from_ions_beyond_the_cell_eV": 0.21, "states": [{"charge": -1, "net_spin_μB": 1, "structure_in_HSE06": "One N lies between the sites, with 1 N at 1.38 Å, 1 Si at 1.86 Å and 1 Hf at 2.16 Å. One Hf lies 0.95 Å from a 4-fold site of Si, with 7 N at 1.98 to 2.85 Å. A 4-fold site of Si is empty, 1.39 Å from the N and 2.05 Å from the Hf. A 3-fold site of N is empty, 1.23 Å from the N and 1.04 Å from the Hf. The two empty sites are 1.73 Å apart. Those two atoms are 2.16 Å apart.", "relaxation_is_a_rough_one_from_an_extended_curve_in": "r²SCAN", "relaxation_energy_eV": {"HSE06": 0.71, "DD-r²SCAN": 0.84, "HISS": 0.91, "r²SCAN": 0.54}, "phonon_energy_meV": {"HSE06": 31, "DD-r²SCAN": 30, "HISS": 30, "r²SCAN": 28}, "Huang_Rhys_factor": {"HSE06": 18.0, "DD-r²SCAN": 23.0, "HISS": 25.0, "r²SCAN": 13.0}}, {"charge": -2, "net_spin_μB": 0, "structure_in_HSE06": "One N lies between the sites, with 1 N at 1.45 Å, 1 Si at 1.77 Å and 1 Hf at 2.00 Å. One Hf lies 0.99 Å from a 3-fold site of N, with 6 N at 2.00 to 2.56 Å. A 4-fold site of Si is empty, 1.37 Å from the N and 1.95 Å from the Hf. A 4-fold site of Si is empty, 2.87 Å from the N and 1.04 Å from the Hf. The two empty sites are 3.00 Å apart. Those two atoms are 2.00 Å apart.", "relaxation_energy_eV": {"HSE06": 0.97, "DD-r²SCAN": 0.96, "HISS": 1.01, "r²SCAN": 0.7}, "phonon_energy_meV": {"HSE06": 37, "DD-r²SCAN": 35, "HISS": 35, "r²SCAN": 35}, "Huang_Rhys_factor": {"HSE06": 22.0, "DD-r²SCAN": 23.0, "HISS": 24.0, "r²SCAN": 16.0}}], "electron_capture": {"reaction": "Hf_Si–v_Si(-1) + e⁻ → Hf_Si–v_Si(-2)", "centre": "repulsive", "energy_released_eV": {"HSE06": 4.19, "DD-r²SCAN": 4.8, "HISS": 4.6, "r²SCAN": 3.91}, "barrier_rests_on_an_extended_curve_in": "r²SCAN", "barrier_on_the_curves_eV": {"DD-r²SCAN": "over 2.5", "HISS": "over 2.5", "r²SCAN": "over 2.5"}, "Marcus's_barrier_eV": {"HSE06": "over 2.5", "DD-r²SCAN": "over 2.5", "HISS": "over 2.5", "r²SCAN": "over 2.5"}, "emitted_light_eV": {"HSE06": 3.22, "DD-r²SCAN": 3.84, "HISS": 3.59, "r²SCAN": 3.21}, "its_width_at_0_K_eV": {"HSE06": 0.56, "DD-r²SCAN": 0.53, "HISS": 0.54, "r²SCAN": 0.5}, "absorbed_light_that_frees_the_carrier_eV": {"HSE06": 4.9, "DD-r²SCAN": 5.63, "HISS": 5.51}, "doubts_on_the_cross_section": "In HSE06 the capture releases over three times its relaxation energy, where one vibration gives far too little, and other routes usually take over.", "direct_multiphonon_cross_section_at_300_K_cm²": {"HSE06": "under 1e-24", "DD-r²SCAN": "under 1e-24", "HISS": "under 1e-24", "r²SCAN": "under 1e-24"}, "in_HSE06": {"coupling_eV_per_u½Å": 0.022, "coupling_taken_at": "Hf_Si–v_Si(-2)", "Sommerfeld_factor_at_300_K": 0.0019}}, "hole_capture": {"reaction": "Hf_Si–v_Si(-2) + h⁺ → Hf_Si–v_Si(-1)", "centre": "attractive", "energy_released_eV": {"HSE06": 1.57, "DD-r²SCAN": 2.16, "HISS": 2.02, "r²SCAN": 1.08}, "barrier_rests_on_an_extended_curve_in": "HSE06, DD-r²SCAN, HISS and r²SCAN", "Marcus's_barrier_eV": {"HSE06": 0.16, "DD-r²SCAN": 0.44, "HISS": 0.3, "r²SCAN": 0.09}, "emitted_light_eV": {"HSE06": 0.86, "DD-r²SCAN": 1.32, "HISS": 1.12}, "its_width_at_0_K_eV": {"HSE06": 0.45, "DD-r²SCAN": 0.49, "HISS": 0.51}, "absorbed_light_that_frees_the_carrier_eV": {"HSE06": 2.54, "DD-r²SCAN": 3.12, "HISS": 3.03, "r²SCAN": 1.78}, "doubts_on_the_cross_section": "With the coupling at Hf_Si–v_Si(-2) instead, HSE06 gives 8.9e-17 cm². An attractive centre often captures much faster through its hydrogen-like states. A value over 4.2e-14 cm² passes what s-wave scattering allows at 300 K, so it only shows that the capture is very fast.", "direct_multiphonon_cross_section_at_300_K_cm²": {"HSE06": 8.3e-15, "DD-r²SCAN": 9.5e-17, "HISS": 1.8e-15, "r²SCAN": 1.4e-13}, "its_range_among_the_hybrids_in_decades": 1.9, "in_HSE06": {"coupling_eV_per_u½Å": 0.069, "coupling_taken_at": "Hf_Si–v_Si(-1)", "Sommerfeld_factor_at_300_K": 41.0, "coefficient_at_300_K_cm³_per_s": 9.6e-08, "cross_section_cm²": {"150 K": 1.1e-14, "450 K": 9.4e-15}, "its_activation_energy_near_300_K_eV": 0.0}}, "agreement_between_methods": {"the_level_lies": {"in the gap's lower half": "HSE06, DD-r²SCAN, HISS and r²SCAN"}, "the_lower_barrier_on_the_curves_is": {"the hole's": "HSE06, DD-r²SCAN, HISS and r²SCAN"}, "the_electron's_capture_is": {"inverted": "HSE06, DD-r²SCAN, HISS and r²SCAN"}, "the_hole's_capture_is": {"inverted": "HSE06, DD-r²SCAN, HISS and r²SCAN"}, "range_of_λ_among_the_hybrids_as_percent_of_its_mean": 13}, "atoms_in_HSE06": {"orbital_that_takes_the_carrier": "By Löwdin's projections at x = 0.5 and one k-point, which can make like atoms differ, it has 50% on N1 (mostly p), 7% on N2 (mostly p), 6% on Hf1 (mostly d), 6% on N7 (mostly p) and 5% on N3 (mostly p), and 2% on the half of the atoms that is furthest from the defect.", "bonds_and_near_distances_that_change_most_Å_from_-1_to_-2": ["N8–Hf1 2.854 → 3.024", "N1–Hf1 2.162 → 2.001", "N3–Hf1 2.679 → 2.555", "N6–Hf1 2.217 → 2.340", "N9–Hf1 3.165 → 3.066", "Si1–N1 1.859 → 1.774", "N2–N3 3.063 → 3.112", "N4–N3 3.011 → 3.043", "N3–N1 2.815 → 2.787"], "shortest_distances_between_a_vacancy's_neighbours_Å": ["N–N 1.38 → 1.45 (2.78 in the perfect crystal)", "N–N 2.78 → 2.79 (2.84 in the perfect crystal)", "N–N 2.81 → 2.79 (2.84 in the perfect crystal)", "N–N 3.01 → 3.04 (2.91 in the perfect crystal)", "N–N 3.06 → 3.11 (2.81 in the perfect crystal)", "N–N 3.11 → 3.11 (2.81 in the perfect crystal)"], "columns": "atom | place at x = 0, in Å from the defect's middle | move to x = 1, in Å | moments at x = 0 and 1, in μB | Bader charges likewise", "nearest_atoms": ["N1 | 0.97 -0.26 0.02 | -0.07 0.06 -0.06 | 0.52 0.00 | -0.97 -1.32", "Hf1 | -0.93 0.77 0.08 | 0.04 -0.08 -0.11 | 0.02 0.00 | 2.57 2.55", "N2 | 1.57 -1.49 -0.06 | 0.00 0.01 0.01 | 0.15 0.00 | -1.43 -1.60", "N3 | -1.10 -1.35 -1.55 | -0.04 0.01 -0.02 | 0.03 0.00 | -2.26 -2.27", "N4 | -1.14 -1.34 1.46 | 0.00 0.01 0.01 | 0.01 0.00 | -2.26 -2.27", "Si1 | 2.06 1.24 -0.10 | -0.06 -0.05 0.05 | 0.03 0.00 | 3.13 3.14", "N5 | -2.90 0.55 -0.03 | -0.01 -0.01 -0.01 | 0.01 0.00 | -2.19 -2.23", "N6 | -1.23 2.50 1.43 | 0.02 -0.01 -0.01 | 0.00 0.00 | -2.25 -2.28", "N7 | 2.70 0.91 1.46 | 0.04 0.03 0.03 | 0.07 0.00 | -2.35 -2.40", "N8 | 0.10 0.64 2.74 | 0.02 0.00 0.08 | 0.01 0.00 | -2.37 -2.39", "N9 | 0.14 0.63 -2.89 | -0.02 0.01 -0.03 | 0.01 0.00 | -2.38 -2.39"]}, "curves_in_HSE06": {"columns": "x | Q in u½Å | the cell's energy in eV above its own minimum, of Hf_Si–v_Si(-1) | of Hf_Si–v_Si(-2). Brackets mark a point that the curve leaves out, as one charge's electrons are changing their state there or before it, and a dash one that wasn't obtained.", "points": ["-2.05 | -4.60 | 2.602 | 6.323", "-1.51 | -3.39 | 1.401 | 4.401", "-1.00 | -2.23 | 0.604 | 2.862", "-0.50 | -1.12 | 0.150 | 1.663", "0.00 | 0.00 | 0.000 | 0.763", "0.25 | 0.56 | 0.036 | 0.437", "0.50 | 1.12 | 0.137 | 0.197", "0.75 | 1.68 | 0.296 | 0.050", "1.00 | 2.24 | 0.504 | 0.000", "1.42 | 3.18 | (0.846) | 0.148", "1.84 | 4.12 | – | 0.612", "2.26 | 5.06 | – | 1.412", "2.68 | 6.01 | – | 2.613"]}, "host_crystal": {"primitive_cell_Å": ["0.0000 0.0000 -2.9061", "3.8027 -6.5865 0.0000", "-7.6055 0.0000 0.0000"], "supercell_matrix": [[0, 2, 1], [0, 1, -1], [-4, -1, 0]], "nearest_image_Å": 13.2, "means_over_directions_in_r²SCAN": {"optical_permittivity": 4.02, "static_permittivity": 7.75, "mean_longitudinal_optical_phonon_meV": 130}, "masses_of_one_band_and_valley_in_HSE06": {"electron": {"density_of_states": 0.71, "harmonic_mean": 0.47}, "hole": {"density_of_states": 1.0, "harmonic_mean": 0.96}}}, "notes_on_the_results": {"notes_with_values_in_HSE06_unless_they_name_another_method": ["This Hf_Si–v_Si(-1) lies 0.12 eV above the lowest that was found at that charge, and so is metastable. The level between the two charges' lowest states is at 1.69 eV from the valence band's edge."]}, "run_times": ["HSE06 relaxation and search for lower electronic states in our DFT code, 4 runs (167 atoms): 19 to 35 s each on one H100.", "HSE06 in our DFT code: both charges' relaxations, the points of both curves, and the searches for lower electronic states (167 atoms): 133 s on one H100.", "HSE06 relaxation of the perfect supercell, and band edges in the primitive cell, in our DFT code (168 atoms): 27 s on one H200.", "HSE06 electron–phonon couplings with the band edges in our DFT code (167 atoms): 105 s on one H100.", "DD-r²SCAN in our DFT code: both charges' relaxations, the points of both curves, and the searches for lower electronic states (167 atoms): 212 s on one H100.", "DD-r²SCAN relaxation of the perfect supercell, and band edges in the primitive cell, in our DFT code (168 atoms): 17 s on one H200.", "HISS in our DFT code: both charges' relaxations, the points of both curves, and the searches for lower electronic states (167 atoms): 193 s on one H100.", "HISS relaxation of the perfect supercell, and band edges in the primitive cell, in our DFT code (168 atoms): 37 s on one H200.", "r²SCAN in our DFT code: both charges' relaxations, the points of both curves, and the searches for lower electronic states (167 atoms): 632 s on 32 vCPUs (AMD EPYC 9755).", "r²SCAN relaxation of the perfect supercell, and band edges in the primitive cell, in our DFT code (168 atoms): 12 s on 32 vCPUs (AMD EPYC)."]}